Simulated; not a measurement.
{"formula": "HgSnBi2", "space_group": "R-3m", "property": "optical response and colour of a metal", "method": {"name": "r²SCAN+rVV10", "program": "dft", "known_error": "In our tests on 21 metals, its reflectance near 633 nm missed the measured one by 4 percentage points in the median, but by 19 to 28 in copper, TiN and AuAl₂, and in an earlier test by 38 in VN."}, "notes": ["The spectrum is that of independent particles, without local fields or spin–orbit coupling. The free electrons' damping isn't calculated, but taken as 0.1 eV. The transitions between bands are smeared by 0.1 eV, and their lifetimes, which would smooth peaks and dips, are left out.", "A reflectance is a flat surface's at normal incidence, and the colour is that of its mirror reflection in daylight. They and ε are means over polarisations. The film is free-standing and has that mean ε, and the sunlight is AM1.5G. The sphere is far smaller than the wavelength, and a value for a range is a mean over photon energy.", "The lowest plasmon is taken as the first energy at which ε₁ rises through zero with an ε₂ under 2, or under 5 if that zero is sharp. The strongest peak of energy loss can lie far higher. Over 8 eV ε₁ often grazes zero, so the plasmon can be many eV wide, and another zero could have counted. Its energy hasn't been tested against measurement."], "structure": {"cell": {"a": 4.378, "c": 21.464}, "sites": [["Hg", "3a", 0, 0, 0], ["Sn", "3b", 0, 0, 0.5], ["Bi", "6c", 0, 0, 0.2509]], "relaxed_in": "r²SCAN+rVV10", "starting_structure": "a calculated one from the Alexandria database"}, "values": {"unscreened_plasma_energy_of_free_electrons_eV": 8.33, "least_unscreened_plasma_energy_over_polarisations_eV": 8.1, "polarisation_of_plasmon_and_onset": "none, as they are those of the mean ε", "lowest_plasmon_eV": 11.81, "interband_onset_eV": null, "reflectance_percent": {"450 nm": 88, "550 nm": 88, "633 nm": 87, "650 nm": 87}, "permittivity_at_633_nm": {"ε1": -34, "ε2": 15}, "interband_ε2": {"0.5 eV": 124, "0.75 eV": 43, "1 eV": 72, "1.25 eV": 54, "1.5 eV": 27, "2 eV": 14, "3 eV": 4.0, "5 eV": 1.5}, "plasmonic_quality_−ε1/ε2_at_633_nm": 2.2, "colour_CIELAB": {"L*": 95, "a*": 0, "b*": 0, "C*": 0}, "sunlight_absorbed_by_an_opaque_piece_percent": 12, "daylight_through_a_10_nm_film_percent": 18, "width_of_hyperbolic_range_eV": 0.0, "absorption_of_a_small_sphere_in_water_um2_per_um3": {"400 to 700 nm": 5.6, "700 to 1350 nm": 1.3}, "mean_interband_ε2_from_800_to_2500_nm": 56}, "ground_state": {"method": "r²SCAN+rVV10", "program": "dft", "energy_above_hull_meV_per_atom": 100, "magnetic_order": "none"}, "notes_on_the_results": {"notes": ["The free electrons' plasma energy is 8.33 eV (8.1 across c and 8.8 along c). With the transitions between bands, the lowest plasmon lies at 11.81 eV, where the mean ε₁ rises through zero and ε₂, with the free electrons' part, is 0.84.", "Up to 8 eV, the mean ε₂ of the transitions between bands has local peaks of 71 at 1.1 eV and 4.4 at 6.4 eV. It is already over 1 at 0.3 eV, the lowest energy that is looked at, so no onset is given. A clear window, in which it stays under 1 just above the plasmon, is looked for only where the plasmon lies under 5 eV.", "Between 0.5 and 5 eV, a small sphere of it in water absorbs with its most prominent peak at 4.68 eV, where its cross-section for each volume is 333 μm² per μm³ and ε is −3.5 + 1.5i. The sphere's plasmon needs ε₁ near −3.5 and a small ε₂."]}, "run_times": {"this_property": ["r²SCAN+rVV10 single point with independent-particle optics (4 atoms, 500 k-points, 67 bands, k·p interpolation between the k-points): 41 s on 4 vCPUs (AMD EPYC)."]}}